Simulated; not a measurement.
{"formula": "Hf4Sn2CN", "space_group": "P-3m1", "property": "relaxed structure and formation energy", "method": {"name": "r²SCAN", "program": "dft", "known_error": "On alloys and other crystals with few anions or none in our tests, it missed measured formation enthalpies by 0.05 eV per atom and volumes by 1.5% on average. Its competing phases and elements may have used any of our builds. Put on one zero, their energies agreed within 0.13 meV per atom in nine of ten, but about one magnetic run in fifty ended in another state."}, "notes": ["A learned potential took the relaxation's first steps, and DFT finished it. No distortion of lower symmetry was looked for, except any that an order of spins or orbitals brings, so the crystal may be unstable against one.", "The values with spin–orbit coupling rest on a further run, with no atom moved. All the others leave it out.", "The hull is built from a list of measured and predicted phases of these elements, in the same method. Most of those were relaxed by a learned potential and then loosely by DFT, which in a few left the potential's cell as it was.", "In our tests the cohesive energies of 22 transition metals missed by 0.4 eV per atom on average, and a compound carries its elements' errors in proportion.", "The states at the Fermi level are averaged over about 0.1 eV.", "A label such as Hf1 counts that element's sites, in the structure's order.", "Our list of phases has no other structure of this formula, so none was compared."], "values": {"formation_energy_eV_per_atom": -0.96, "energy_above_hull_meV_per_atom": 34, "cohesive_energy_eV_per_atom": 6.51, "band_gap_eV": 0.0, "states_at_fermi_level_per_eV_per_atom": 0.32, "unenhanced_sommerfeld_coefficient_mJ_per_K2_per_mol_of_atoms": 0.74, "density_g_per_cm3": 11.97, "volume_Å3_per_atom": 16.95, "magnetic_order": "none", "formation_energy_with_spin_orbit_eV_per_atom": -0.961, "band_gap_with_spin_orbit_eV": 0.0, "states_at_fermi_level_with_spin_orbit_per_eV_per_atom": 0.32, "dimensions_of_bonding": 3, "is_polar": false, "nearest_neighbours_Å": {"Hf–C": 2.27, "Hf–N": 2.27, "Hf–Sn": 3.03}, "neighbours": {"Hf1": "3 C at 2.27 Å, 3 Sn at 3.05 Å and 9 Hf (3 at 3.13 and 6 at 3.29 Å)", "Hf2": "3 N at 2.27 Å, 3 Sn at 3.03 Å and 9 Hf (3 at 3.11 and 6 at 3.29 Å)", "Sn": "6 Hf (3 at 3.03 and 3 at 3.05 Å) and 6 Sn at 3.29 Å [anticuboctahedron]", "C": "6 Hf at 2.27 Å [CHf₆ octahedron]", "N": "6 Hf at 2.27 Å [NHf₆ octahedron, angles 87 to 93°]"}, "lowest_mixture_of_other_formulas": [{"formula": "Hf2SnC", "space_group": "P6_3/mmc", "share_of_atoms": 0.5, "formation_energy_eV_per_atom": -0.833, "structure_is_from": "the Materials Project"}, {"formula": "Hf5Sn3N", "space_group": "P6_3/mcm", "share_of_atoms": 0.225, "formation_energy_eV_per_atom": -0.777, "structure_is_by_analogy": true}, {"formula": "HfN", "space_group": "P6_3/mmc", "share_of_atoms": 0.2, "formation_energy_eV_per_atom": -1.918, "structure_is_from": "OQMD"}, {"formula": "HfSn2", "space_group": "P6_222", "share_of_atoms": 0.075, "formation_energy_eV_per_atom": -0.264, "structure_is_from": "the Materials Project"}], "energy_above_that_mixture_meV_per_atom": 34}, "structure": {"cell": {"a": 3.293, "c": 14.441}, "sites": [["Hf", "2d", "1/3", "2/3", 0.0859], ["Hf", "2d", "1/3", "2/3", 0.4147], ["Sn", "2d", "1/3", "2/3", 0.7485], ["C", "1a", 0, 0, 0], ["N", "1b", 0, 0, 0.5]], "relaxed_in": "r²SCAN", "before_relaxation": {"source": "a calculated one, made by putting other elements into a structure from the Materials Project or the Crystallography Open Database and relaxing it with the learned potential PET-OMat", "space_group": "P-3m1", "cell": {"a": 3.33, "c": 14.29}, "sites": [["Hf", "2d", "1/3", "2/3", 0.0854], ["Hf", "2d", "1/3", "2/3", 0.4154], ["Sn", "2d", "1/3", "2/3", 0.748], ["C", "1a", 0, 0, 0], ["N", "1b", 0, 0, 0.5]]}}, "notes_on_the_results": {"notes": ["Through its 3 C, Hf1 shares edges with 3 Hf, and corners with 9 Hf (Hf–C–Hf 93 to 180°). Through its 3 N, Hf2 shares edges with 3 Hf, and corners with 9 Hf (Hf–N–Hf 93 to 180°). That count leaves out Sn.", "The formation energy is relative to hcp Hf, grey Sn, graphite and N₂ molecules.", "The HfN in the mixture lies 39 meV per atom below a measured form, which is in space group Fm-3m (COD 1539063).", "No lower state came from starting with parallel spins."]}, "run_times": {"relaxation_and_ground_state": ["The learned potential PET-MAD, first guess at the structure, which DFT may not use (8 atoms): 10 s on 4 vCPUs (AMD EPYC).", "r²SCAN single point, 5 runs (8 atoms): from 9 s (324 k-points, light settings) to 20 s (900 k-points) on 4 vCPUs (AMD EPYC), summing to 70 s.", "r²SCAN relaxation (8 atoms, 288 k-points, 6 steps): 20 s on 4 vCPUs (AMD EPYC).", "r²SCAN relaxation (8 atoms, 900 k-points, 4 steps): 15 s on 16 vCPUs (AMD EPYC).", "r²SCAN single point with band energies (8 atoms, 432 k-points, bands at 221 k-points): 10 s on 16 vCPUs (AMD EPYC).", "r²SCAN single point with density of states (8 atoms, 162 k-points, 1,296-point k-mesh for the density of states): 17 s on 4 vCPUs (AMD EPYC).", "r²SCAN+SOC single point with density of states (8 atoms, 162 k-points, 1,296-point k-mesh for the density of states): 21 s on 16 vCPUs (AMD EPYC).", "Together these used 20 vCPU-minutes."]}}